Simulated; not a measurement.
{"formula": "Ag4Au4Ge", "space_group": "I4/mmm", "property": "Mössbauer parameters", "of": {"nucleus": "197Au"}, "method": {"name": "r²SCAN", "program": "dft", "known_error": "Those of linear gold(I) were 11 to 38% too small, and those of square-planar gold(III) up to 1.9 mm/s off, most of all where the measured one is near zero."}, "notes": ["Spin–orbit coupling is left out, which can move the gradients at and beside Au. In our tests it moved some heavy elements' by next to nothing, and Bi's in Bi₂Se₃ by over half."], "structure": {"cell": {"a": 8.637, "c": 4.206}, "sites": [["Ag", "8h", 0.3337, 0.3337, 0], ["Au", "8i", 0.3302, 0, 0], ["Ge", "2a", 0, 0, 0]], "relaxed_in": "r²SCAN", "starting_structure": "a calculated one from the Alexandria database"}, "values": {"sites": {"Au": {"isomer_shift_mm_per_s": null, "quadrupole_splitting_mm_per_s": -0.32, "Vzz_1e21_V_per_m2": -2.99, "asymmetry": 0.14, "Vzz_axis": "along c"}}}, "ground_state": {"method": "r²SCAN", "program": "dft", "energy_above_hull_meV_per_atom": 87, "magnetic_order": "none"}, "notes_on_the_results": {"notes": ["The parameters are for atoms at rest. Velocities are for the γ ray of 77.3 keV. The splitting has the sign of eQVzz, for the ground level's tabulated quadrupole moment Q of +547 mb (Stone, IAEA, INDC(NDS)-0833, 2021).", "At Au the isomer shift comes out as +0.50 mm/s.", "By Löwdin's projections in the DFT code, Au's d orbitals hold 9.77 electrons, and dxy + dx²−y² − (dxz + dyz)/2 − dz² is −0.02, with z along the axis of Vzz. These counts move charge from anions to cations, so they compare only between sites with like neighbours, and to about 0.03 electron. A positive imbalance makes Vzz more positive, but uneven p orbitals, which aren't counted, often outweigh it.", "The isomer shift is against a source in Pt, from the density at the nucleus by a straight line that is fitted to the measured shifts of 12 sites. It misses those by nearly a fifth of their range, so the shift isn't given as a value."]}, "run_times": {"this_property": ["r²SCAN single point with electric field gradients (9 atoms, 2,560 k-points): 2.5 min on 4 vCPUs (Intel Xeon).", "r²SCAN single point with electric field gradients on a coarser k-mesh as a check (9 atoms, 1,215 k-points): 82 s on 4 vCPUs (Intel Xeon).", "r²SCAN single point (9 atoms, 648 k-points): 44 s on 4 vCPUs (Intel Xeon).", "Together these used 18 vCPU-minutes."]}}